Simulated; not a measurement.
{"formula": "ZnS", "space_group": "F-43m", "property": "a dopant's or impurity's charge states, levels and formation energy", "of": {"defect": "C on S's site"}, "series": ["Guests on S's site in ZnS (F-43m)", "C on S's site in different crystals"], "results": {"r²SCAN": {"method": {"name": "r²SCAN supercell at one k-point, searched from several starting structures in PBEsol, corrected for its size, and set against HSE06's band edges, with the energies of the states that are stable or nearly so from a larger supercell of 128 atoms", "program": "VASP 6.6.1 for the supercells and the alignment of the band edges, and our DFT code for the host's permittivities, gap in HSE06 and competing phases, with our own scripts for the search, the relaxations and the size correction", "known_error": "As it's run here, against 16 measured levels of s and p elements on a site (12 in Si or Ge), this method was 0.09 eV off on average, or 7% of the gap (34% at worst), where guessing mid-gap is 31% off. That passed our mark. It gave no value for 2 more. The tests of the method as it's run here weren't blind: the calculation, and our rules for which values count, were refined after results on those cases had been seen, though nothing was fitted to them. Formation energies were checked only for 8 interstitial 3d metals in Si, and were 0.43 eV (16%) from measured ones on average, and mostly too low.", "formation_energies": "They are VASP's, all raised by 0.04 eV, which is our DFT code's difference from it on single points at a charge of −1, each with its own elements. That is because VASP's PAW files here are lighter."}, "values": {"host_band_gap_in_HSE06_eV": 3.38, "stable_charges": null, "transition_levels": [{"charges": "+4/+3", "above_valence_band_eV": 0.05, "below_conduction_band_eV": 3.33}, {"charges": "+3/+2", "above_valence_band_eV": 0.32, "below_conduction_band_eV": 3.05}, {"charges": "+2/+1", "above_valence_band_eV": null, "below_conduction_band_eV": null}, {"charges": "+1/0", "above_valence_band_eV": null, "below_conduction_band_eV": null}, {"charges": "0/-1", "above_valence_band_eV": 1.04, "below_conduction_band_eV": 2.33}, {"charges": "-1/-2", "above_valence_band_eV": 2.01, "below_conduction_band_eV": 1.37}], "formation_energy_with_fermi_level_at_valence_band_top_eV": {"+4": 3.12, "+3": 3.17, "+2": 3.49, "+1": null, "0": 4.42, "-1": 5.46, "-2": 7.47}, "formation_energy_with_fermi_level_in_mid_gap_eV": 3.77, "growth_for_these_energies": {"favours_the_defect": "most", "chemical_potentials_from_elements_at_0_K_eV": {"C": 0.0, "S": -1.97}, "in_equilibrium_with": ["elemental C", "elemental Zn"]}, "unpaired_electrons": {"+4": 0, "+3": 1, "+2": 2, "0": 2, "-1": 1, "-2": 0}, "capture_of_a_carrier": {"charge_before": -2, "captures": "hole", "zero_phonon_line_eV": 2.01, "relaxation_energy_eV": 0.41, "mean_phonon_energy_meV": 34, "huang_rhys_factor": 12.0, "classical_barrier_to_nonradiative_capture_eV": 1.56, "emission_peak_if_radiative_eV": 1.6, "emission_width_at_300_K_eV": 0.37}}, "bader_charges": {"method": "Bader's partition of r²SCAN's density in our DFT code, on VASP's structures and spins, in units of e. They are usually much smaller than formal charges.", "by_the_cell's_charge": {"+4": {"guest": -0.54, "atom_that_it_replaces": -0.97, "nearest_neighbours": [{"element": "Zn", "count": 1, "mean_charge": 0.98, "in_the_perfect_crystal": 0.97}, {"element": "S", "count": 2, "mean_charge": -0.23, "in_the_perfect_crystal": -0.97}]}, "+3": {"guest": -0.52, "atom_that_it_replaces": -0.97, "nearest_neighbours": [{"element": "Zn", "count": 1, "mean_charge": 0.97, "in_the_perfect_crystal": 0.97}, {"element": "S", "count": 2, "mean_charge": -0.46, "in_the_perfect_crystal": -0.97}]}, "+2": {"guest": -0.7, "atom_that_it_replaces": -0.97, "nearest_neighbours": [{"element": "S", "count": 1, "mean_charge": -0.37, "in_the_perfect_crystal": -0.97}]}, "0": {"guest": -1.03, "atom_that_it_replaces": -0.97, "nearest_neighbours": [{"element": "Zn", "count": 4, "mean_charge": 0.95, "in_the_perfect_crystal": 0.97}]}, "−1": {"guest": -1.23, "atom_that_it_replaces": -0.97, "nearest_neighbours": [{"element": "Zn", "count": 4, "mean_charge": 0.92, "in_the_perfect_crystal": 0.97}]}, "−2": {"guest": -1.4, "atom_that_it_replaces": -0.97, "nearest_neighbours": [{"element": "Zn", "count": 4, "mean_charge": 0.87, "in_the_perfect_crystal": 0.97}]}}}, "second_code": {"method": "Our DFT code repeated the stable states in r²SCAN as single points on VASP's structures and spins, with its own PAW files and its own energies of the elements. It then searched each for a lower electronic state, with the spin free and the atoms held. The structures, the band edges, any change in a larger supercell and any hydrogen-like estimate are taken from the first calculation, so those aren't checked.", "levels_above_valence_band": {"(+4/+3)": {"VASP_eV": 0.05, "dft_eV": 0.07, "difference_as_percent_of_the_gap": 0.8}, "(+3/+2)": {"VASP_eV": 0.32, "dft_eV": 0.33, "difference_as_percent_of_the_gap": 0.2}, "(0/−1)": {"VASP_eV": 1.04, "dft_eV": 1.03, "difference_as_percent_of_the_gap": -0.4}, "(−1/−2)": {"VASP_eV": 2.01, "dft_eV": 1.97, "difference_as_percent_of_the_gap": -1.1}}, "formation_energy_from_the_elements_in_mid_gap": {"VASP_eV": 5.7, "dft_eV": 5.74, "difference_as_percent": 0.6}, "search_by_charge": {"+4": "It found no state more than 0.05 eV lower.", "+3": "It found no state more than 0.05 eV lower.", "+2": "It found no state more than 0.05 eV lower.", "0": "It found no state more than 0.05 eV lower.", "−1": "It found no state more than 0.05 eV lower.", "−2": "It found no state more than 0.05 eV lower."}}, "g0w0": {"method": "Our DFT code ran G₀W₀ from r²SCAN, without spin–orbit coupling, on the host's own cell, with a k-mesh of 4×4×4, and on the defect's closed shells, with the supercell's 54 sites and one k-point. A closed shell's quasiparticle gives the level with the atoms held, and our own code corrects that for the cell's size, taking its charge as a point. VASP's energy of the relaxation that follows is added where an electron leaves, and subtracted where one arrives. A level that takes several electrons at once is the mean of its steps. These levels weren't converged in the cell's size or checked against measurements, and a d or f level can depend strongly on the functional from which G₀W₀ starts.", "host's_gap_eV": 3.76, "levels": {"(+4/+3)": {"r²SCAN's_level_as_percent_of_HSE06's_gap": 1, "G₀W₀'s_level_above_its_valence_band_eV": 0.33, "as_percent_of_its_gap": 9, "steps": [{"from_charge": 4, "to_charge": 3, "G₀W₀'s_level_with_the_atoms_held_eV": 0.82, "r²SCAN's_relaxation_energy_eV": 0.55, "change_in_a_larger_supercell_eV": 0.05}]}, "(−1/−2)": {"r²SCAN's_level_as_percent_of_HSE06's_gap": 60, "G₀W₀'s_level_above_its_valence_band_eV": 2.17, "as_percent_of_its_gap": 58, "steps": [{"from_charge": -2, "to_charge": -1, "G₀W₀'s_level_with_the_atoms_held_eV": 1.79, "r²SCAN's_relaxation_energy_eV": 0.41, "change_in_a_larger_supercell_eV": -0.04}]}}}}, "HSE06": {"method": {"name": "HSE06 supercell at one k-point, with the atoms relaxed from where r²SCAN left them after a search in PBEsol, and corrected for its size, with r²SCAN's changes of energy in a larger supercell of 128 atoms", "program": "Our DFT code, after the semilocal runs in VASP 6.6.1, with our own scripts for the search, the relaxations and the size correction", "known_error": "As it's run here, against 18 measured levels of s and p elements on a site (13 in Si or Ge), this method was 0.08 eV off on average, or 9% of the gap (36% at worst), and mostly too high, where guessing mid-gap is 32% off. That passed our mark. The tests of the method as it's run here weren't blind: the calculation, and our rules for which values count, were refined after results on those cases had been seen, though nothing was fitted to them."}, "values": {"host_band_gap_eV": 3.38, "stable_charges": null, "transition_levels": [{"charges": "+4/+3", "above_valence_band_eV": 0.08, "below_conduction_band_eV": 3.3}, {"charges": "+3/+2", "above_valence_band_eV": 0.46, "below_conduction_band_eV": 2.92}, {"charges": "+2/0", "above_valence_band_eV": null, "below_conduction_band_eV": null}, {"charges": "0/-1", "above_valence_band_eV": 1.03, "below_conduction_band_eV": 2.35}, {"charges": "-1/-2", "above_valence_band_eV": 1.95, "below_conduction_band_eV": 1.43}], "capture_of_a_carrier": {"charge_before": -2, "captures": "hole", "zero_phonon_line_eV": 1.95, "relaxation_energy_eV": 0.48, "mean_phonon_energy_meV": 36, "huang_rhys_factor": 13.3, "classical_barrier_to_nonradiative_capture_eV": 1.13, "emission_peak_if_radiative_eV": 1.47, "emission_width_at_300_K_eV": 0.4}}}, "DD-RSH-CAM": {"method": {"name": "DD-RSH-CAM supercell at one k-point, with the atoms relaxed from where r²SCAN left them after a search in PBEsol, and corrected for its size, with r²SCAN's changes of energy in a larger supercell of 128 atoms", "program": "Our DFT code, after the semilocal runs in VASP 6.6.1, with our own scripts for the search, the relaxations and the size correction", "known_error": "As it's run here, against 16 measured levels of s and p elements on a site (13 in Si or Ge), this method was 0.10 eV off on average, or 10% of the gap (42% at worst), and mostly too high, where guessing mid-gap is 31% off. That passed our mark. It gave no value for 2 more. The tests of the method as it's run here weren't blind: the calculation, and our rules for which values count, were refined after results on those cases had been seen, though nothing was fitted to them."}, "values": {"host_band_gap_eV": 4.09, "stable_charges": null, "transition_levels": [{"charges": "+4/+3", "above_valence_band_eV": 0.36, "below_conduction_band_eV": 3.74}, {"charges": "+3/+2", "above_valence_band_eV": 0.72, "below_conduction_band_eV": 3.37}, {"charges": "+2/0", "above_valence_band_eV": null, "below_conduction_band_eV": null}, {"charges": "0/-1", "above_valence_band_eV": 1.58, "below_conduction_band_eV": 2.51}, {"charges": "-1/-2", "above_valence_band_eV": 2.54, "below_conduction_band_eV": 1.56}], "capture_of_a_carrier": {"charge_before": 0, "captures": "electron", "zero_phonon_line_eV": 2.51, "relaxation_energy_eV": 0.68, "mean_phonon_energy_meV": 26, "huang_rhys_factor": 25.9, "classical_barrier_to_nonradiative_capture_eV": 1.25, "emission_peak_if_radiative_eV": 1.84, "emission_width_at_300_K_eV": 0.46}}}}, "agreement": "This defect has no settled list of stable charges in r²SCAN, HSE06 or DD-RSH-CAM, so the functionals aren't compared on those, or on whether it has donor or acceptor levels. Of the levels that can be compared, (+3/+2) differs most: r²SCAN, HSE06 and DD-RSH-CAM put it 9%, 14% and 18% of the way up their gaps, and differ by 9% of the gap. Levels that aren't settled in r²SCAN, HSE06 and DD-RSH-CAM are left out of this comparison, and may differ more. These results aren't independent: the hybrids start from r²SCAN's structures and spins, or from each other's, and try no other charge, and r²SCAN takes HSE06's band edges.", "formation_energy_from_the_elements_in_mid_gap": {"about": "The guest comes from its element at 0 K, and any atom that it replaces returns to its own, so no compound limits their chemical potentials. The Fermi level is in the middle of HSE06's gap, and each method has its own lowest charge there. The elements have r²SCAN's structures and magnetic orders in each method, but for weak moments and moves worth under 0.05 eV, and any change that r²SCAN found in a larger supercell is added in each. Unless it's noted otherwise, the r²SCAN and rev-vdW-DF2 values are VASP's, shifted by our DFT code's difference from it on single points in r²SCAN. The HSE06 value comes from the same code and supercells as its levels, with no dispersion forces. The rev-vdW-DF2 value comes from single points in VASP on r²SCAN's structures and spins, at each charge within 0.5 eV of the lowest in r²SCAN. HSE06's and rev-vdW-DF2's formation energies haven't been checked against measurements.", "r²SCAN": {"program": "VASP, shifted towards our DFT code", "charge": -1, "energy_eV": 5.74}, "HSE06": {"no_value": "It isn't settled in this method."}, "rev-vdW-DF2": {"program": "VASP, shifted towards our DFT code", "charge": -1, "energy_eV": 5.38}, "agreement": {"on_the_sign": "they agree", "spread_eV": 0.36, "spread_as_percent_of_the_mean_size": 6}}, "explaining_quantities": {"about": "These are for the first supercell, and the charges that came out stable, except those whose energy is only an estimate. Each functional relaxes from the last one's structure, and stops once it's predicted to gain under 8 meV more (16 in r²SCAN, after its first step), so distances may be a few hundredths of an Å off its own minimum, or still the last one's. One k-point can split bonds that should be equal, by as much as 6% for a soft centre in a narrow gap, and so a splitting of that size doesn't show a real distortion. A guest's move off its site may be false too. Orbitals are Kohn–Sham ones at the supercell's one k-point, which misses the band edges, and count from that functional's own valence-band top with no correction for the cell's charge, so they aren't transition levels. The nearest atoms needn't all be bonded.", "host_band_edges_on_r²SCAN's_structure_with_the_mean_potentials_aligned": {"r²SCAN": {"valence_band_top_eV": 0.0, "conduction_band_bottom_eV": 2.71}, "HSE06": {"valence_band_top_eV": -0.45, "conduction_band_bottom_eV": 2.92}}, "host_static_permittivity_in_r²SCAN_principal_values": [8.5, 8.5, 8.5], "r²SCAN": {"moments_and_shares": "within VASP's atomic spheres", "nearest_atoms_of_the_replaced_atom_Å": {"Zn": [2.33, 2.33, 2.34, 2.34]}, "by_charge": {"+4": {"is_settled": false, "nearest_atoms_Å": {"S": [1.69, 1.73], "Zn": [1.95, 2.82]}, "guest_off_its_site_Å": 2.43, "largest_move_of_a_host_atom_Å": 1.25, "the_cell's_moment_μB": 0, "highest_filled_orbital": {"eV": -0.25, "percent_on_the_guest": 0}, "lowest_empty_orbital": {"eV": 1.17, "percent_on_the_guest": 44}}, "+3": {"is_settled": false, "nearest_atoms_Å": {"S": [1.77, 1.79], "Zn": [1.94, 2.82]}, "guest_off_its_site_Å": 2.29, "largest_move_of_a_host_atom_Å": 1.03, "the_cell's_moment_μB": 1, "moment_on_the_guest_μB": 0.41, "highest_filled_orbital": {"eV": 0.57, "percent_on_the_guest": 38}, "lowest_empty_orbital": {"eV": 2.3, "percent_on_the_guest": 39}}, "+2": {"is_settled": false, "nearest_atoms_Å": {"S": [1.72], "Zn": [2.11, 2.11, 2.64]}, "guest_off_its_site_Å": 1.13, "largest_move_of_a_host_atom_Å": 1.14, "the_cell's_moment_μB": 2, "moment_on_the_guest_μB": 0.65, "highest_filled_orbital": {"eV": 0.04, "percent_on_the_guest": 36}, "lowest_empty_orbital": {"eV": 0.93, "percent_on_the_guest": 30}}, "0": {"is_settled": false, "nearest_atoms_Å": {"Zn": [2.03, 2.06, 2.18, 2.18]}, "guest_off_its_site_Å": 0.1, "largest_move_of_a_host_atom_Å": 0.3, "the_cell's_moment_μB": 2, "moment_on_the_guest_μB": 0.62, "highest_filled_orbital": {"eV": -0.02, "percent_on_the_guest": 4}, "lowest_empty_orbital": {"eV": 0.85, "percent_on_the_guest": 32}}, "-1": {"is_settled": false, "nearest_atoms_Å": {"Zn": [1.97, 1.97, 2.04, 2.04]}, "guest_off_its_site_Å": 0.08, "largest_move_of_a_host_atom_Å": 0.39, "the_cell's_moment_μB": 1, "moment_on_the_guest_μB": 0.31, "highest_filled_orbital": {"eV": 0.19, "percent_on_the_guest": 24}, "lowest_empty_orbital": {"eV": 1.27, "percent_on_the_guest": 30}}, "-2": {"is_settled": false, "no_atom_moved_in_this_functional": true, "nearest_atoms_Å": {"Zn": [1.94, 1.94, 1.94, 1.94]}, "guest_off_its_site_Å": 0.02, "largest_move_of_a_host_atom_Å": 0.41, "the_cell's_moment_μB": 0, "highest_filled_orbital": {"eV": 0.92, "percent_on_the_guest": 26}, "lowest_empty_orbital": {"eV": 3.72, "percent_on_the_guest": 1}}}}, "HSE06": {"moments_and_shares": "Hirshfeld's and Voronoi's, in our DFT code", "nearest_atoms_of_the_replaced_atom_Å": {"Zn": [2.33, 2.33, 2.34, 2.34]}, "by_charge": {"+4": {"is_settled": false, "nearest_atoms_Å": {"S": [1.68, 1.72], "Zn": [1.96, 2.83]}, "guest_off_its_site_Å": 2.43, "largest_move_of_a_host_atom_Å": 1.25, "the_cell's_moment_μB": 0, "highest_filled_orbital": {"eV": -0.29, "percent_on_the_guest": 0}, "lowest_empty_orbital": {"eV": 1.91, "percent_on_the_guest": 42}}, "+3": {"is_settled": false, "nearest_atoms_Å": {"S": [1.77, 1.78], "Zn": [1.94, 2.83]}, "guest_off_its_site_Å": 2.29, "largest_move_of_a_host_atom_Å": 1.03, "the_cell's_moment_μB": 1, "moment_on_the_guest_μB": 0.56, "highest_filled_orbital": {"eV": 0.61, "percent_on_the_guest": 40}, "lowest_empty_orbital": {"eV": 2.92, "percent_on_the_guest": 42}}, "+2": {"is_settled": false, "nearest_atoms_Å": {"S": [1.72], "Zn": [2.13, 2.13, 2.64]}, "guest_off_its_site_Å": 1.14, "largest_move_of_a_host_atom_Å": 1.14, "the_cell's_moment_μB": 2, "moment_on_the_guest_μB": 0.98, "highest_filled_orbital": {"eV": 0.07, "percent_on_the_guest": 41}, "lowest_empty_orbital": {"eV": 1.72, "percent_on_the_guest": 37}}, "0": {"is_settled": false, "nearest_atoms_Å": {"Zn": [2.04, 2.06, 2.22, 2.23]}, "guest_off_its_site_Å": 0.09, "largest_move_of_a_host_atom_Å": 0.28, "the_cell's_moment_μB": 2, "moment_on_the_guest_μB": 1.07, "highest_filled_orbital": {"eV": -0.08, "percent_on_the_guest": 4}, "lowest_empty_orbital": {"eV": 1.57, "percent_on_the_guest": 45}}, "-1": {"is_settled": false, "nearest_atoms_Å": {"Zn": [1.98, 1.98, 2.05, 2.05]}, "guest_off_its_site_Å": 0.09, "largest_move_of_a_host_atom_Å": 0.39, "the_cell's_moment_μB": 1, "moment_on_the_guest_μB": 0.5, "highest_filled_orbital": {"eV": 0.22, "percent_on_the_guest": 34}, "lowest_empty_orbital": {"eV": 1.99, "percent_on_the_guest": 43}}, "-2": {"is_settled": false, "no_atom_moved_in_this_functional": true, "nearest_atoms_Å": {"Zn": [1.94, 1.94, 1.94, 1.94]}, "guest_off_its_site_Å": 0.02, "largest_move_of_a_host_atom_Å": 0.41, "the_cell's_moment_μB": 0, "highest_filled_orbital": {"eV": 0.92, "percent_on_the_guest": 37}, "lowest_empty_orbital": {"eV": 4.44, "percent_on_the_guest": 1}}}}, "DD-RSH-CAM": {"moments_and_shares": "Hirshfeld's and Voronoi's, in our DFT code", "nearest_atoms_of_the_replaced_atom_Å": {"Zn": [2.33, 2.33, 2.34, 2.34]}, "by_charge": {"+4": {"is_settled": false, "nearest_atoms_Å": {"S": [1.68, 1.71], "Zn": [1.99, 2.81]}, "guest_off_its_site_Å": 2.43, "largest_move_of_a_host_atom_Å": 1.21, "the_cell's_moment_μB": 0, "highest_filled_orbital": {"eV": -0.3, "percent_on_the_guest": 0}, "lowest_empty_orbital": {"eV": 2.54, "percent_on_the_guest": 43}}, "+3": {"is_settled": false, "nearest_atoms_Å": {"S": [1.77, 1.78], "Zn": [1.95, 2.83]}, "guest_off_its_site_Å": 2.28, "largest_move_of_a_host_atom_Å": 1.01, "the_cell's_moment_μB": 1, "moment_on_the_guest_μB": 0.58, "highest_filled_orbital": {"eV": 0.61, "percent_on_the_guest": 39}, "lowest_empty_orbital": {"eV": 3.63, "percent_on_the_guest": 31}}, "+2": {"is_settled": false, "nearest_atoms_Å": {"S": [1.71], "Zn": [2.17, 2.17, 2.61]}, "guest_off_its_site_Å": 1.14, "largest_move_of_a_host_atom_Å": 1.1, "the_cell's_moment_μB": 2, "moment_on_the_guest_μB": 1.04, "highest_filled_orbital": {"eV": 0.04, "percent_on_the_guest": 39}, "lowest_empty_orbital": {"eV": 2.57, "percent_on_the_guest": 39}}, "0": {"is_settled": false, "nearest_atoms_Å": {"Zn": [2.06, 2.09, 2.25, 2.25]}, "guest_off_its_site_Å": 0.1, "largest_move_of_a_host_atom_Å": 0.26, "the_cell's_moment_μB": 2, "moment_on_the_guest_μB": 1.17, "highest_filled_orbital": {"eV": -0.08, "percent_on_the_guest": 37}, "lowest_empty_orbital": {"eV": 2.5, "percent_on_the_guest": 47}}, "-1": {"is_settled": false, "nearest_atoms_Å": {"Zn": [2.0, 2.0, 2.07, 2.07]}, "guest_off_its_site_Å": 0.1, "largest_move_of_a_host_atom_Å": 0.38, "the_cell's_moment_μB": 1, "moment_on_the_guest_μB": 0.55, "highest_filled_orbital": {"eV": 0.44, "percent_on_the_guest": 40}, "lowest_empty_orbital": {"eV": 2.97, "percent_on_the_guest": 45}}, "-2": {"is_settled": false, "nearest_atoms_Å": {"Zn": [1.94, 1.94, 1.94, 1.94]}, "guest_off_its_site_Å": 0.02, "largest_move_of_a_host_atom_Å": 0.4, "the_cell's_moment_μB": 0, "highest_filled_orbital": {"eV": 1.1, "percent_on_the_guest": 41}, "lowest_empty_orbital": {"eV": 5.2, "percent_on_the_guest": 1}}}}}, "structure": {"host": {"relaxed_in": "r²SCAN", "relaxed_by": "our DFT code", "cell": {"a": 5.39}, "sites": [["Zn", "4a", 0, 0, 0], ["S", "4c", 0.25, 0.25, 0.25]], "starting_structure": "a measured one from the Crystallography Open Database"}, "defect_in_r²SCAN": {"supercell_vectors_Å": [[-8.085, 0.0, 8.085], [0.0, 8.085, 8.085], [-8.085, 8.085, 0.0]], "the_16_nearest_atoms_from_the_guest_by_charge_Å": {"+4, not settled": [["S", -0.19, 1.39, 0.95], ["S", -0.95, 0.07, -1.44], ["Zn", 0.62, -1.84, 0.15], ["Zn", -2.57, 1.17, 0.0], ["Zn", 0.73, 1.25, -2.88], ["Zn", 0.52, 1.06, 3.13], ["S", -0.77, -3.02, 1.46], ["S", 2.03, 2.43, -1.4], ["S", 1.92, -2.94, -1.27], ["S", -3.47, -0.3, 1.43], ["Zn", -2.06, -1.75, -2.63], ["Zn", -2.13, -1.66, 2.75], ["Zn", 3.64, 1.35, -0.24], ["Zn", 0.86, 3.97, -0.2], ["S", -0.78, -0.4, 4.17], ["S", 1.94, -0.3, -3.99]], "+3, not settled": [["S", -0.42, 1.45, 0.93], ["S", -1.01, -0.04, -1.47], ["Zn", 0.48, -1.87, 0.19], ["Zn", -2.64, 0.99, -0.02], ["Zn", 0.51, 1.05, -2.94], ["Zn", 0.26, 1.0, 3.07], ["S", 1.87, 2.28, -1.52], ["Zn", 0.55, 3.52, -0.11], ["S", -0.94, -3.16, 1.38], ["Zn", 3.43, 1.17, -0.34], ["S", 1.74, -3.05, -1.28], ["Zn", -2.18, -1.82, -2.59], ["S", -3.65, -0.49, 1.36], ["Zn", -2.3, -1.82, 2.7], ["S", -0.93, -0.57, 4.11], ["S", 1.78, -0.47, -4.08]], "+2, not settled": [["S", -1.21, 1.2, 0.27], ["Zn", -0.62, -1.84, -0.82], ["Zn", 1.84, 0.62, -0.82], ["Zn", -0.7, 0.71, 2.45], ["S", -1.99, -0.73, -2.36], ["S", 0.74, 2.0, -2.36], ["Zn", -3.34, 0.46, -0.96], ["Zn", -0.45, 3.36, -0.96], ["Zn", -0.65, 0.66, -3.67], ["Zn", 2.25, -2.24, 2.14], ["S", -1.96, -3.3, 0.48], ["S", 3.31, 1.96, 0.48], ["S", 3.31, -0.71, -2.07], ["S", 0.73, -3.31, -2.07], ["S", -2.05, -0.78, 3.39], ["S", 0.79, 2.06, 3.39]], "0, not settled": [["Zn", 1.22, -1.01, 1.27], ["Zn", -1.26, -0.98, -1.3], ["Zn", 1.18, 1.31, -1.28], ["Zn", -1.25, 1.3, 1.23], ["S", 2.63, -2.55, 0.03], ["S", -2.67, -2.53, -0.06], ["S", 0.01, -2.56, 2.67], ["S", -0.06, -2.54, -2.68], ["S", 2.64, 0.08, -2.68], ["S", -2.69, 0.08, 2.65], ["S", 2.63, 2.74, -0.03], ["S", 2.68, 0.1, 2.71], ["S", -0.04, 2.75, 2.65], ["S", -2.68, 2.74, 0.0], ["S", -0.03, 2.76, -2.69], ["S", -2.73, 0.11, -2.73]], "-1, not settled": [["Zn", -1.13, -1.1, -1.18], ["Zn", 1.13, -1.11, 1.17], ["Zn", -1.06, 1.35, 1.1], ["Zn", 1.06, 1.35, -1.1], ["S", -2.62, 0.13, 2.62], ["S", 2.62, 0.13, -2.62], ["S", -2.67, -2.6, -0.03], ["S", 2.68, -2.6, 0.02], ["S", 0.01, -2.61, 2.69], ["S", -0.01, -2.62, -2.69], ["S", -2.67, 0.04, -2.67], ["S", 2.67, 0.04, 2.67], ["S", -2.66, 2.76, 0.01], ["S", 2.66, 2.76, -0.01], ["S", -0.01, 2.78, -2.68], ["S", 0.01, 2.78, 2.68]], "-2, not settled": [["Zn", -1.11, -1.13, -1.12], ["Zn", 1.12, -1.13, 1.11], ["Zn", -1.12, 1.11, 1.13], ["Zn", 1.13, 1.11, -1.12], ["S", 0.04, 2.65, -2.67], ["S", -2.67, 2.65, 0.03], ["S", -2.67, -0.05, -2.66], ["S", -0.03, 2.66, 2.68], ["S", 2.68, 2.66, -0.02], ["S", 2.67, -0.05, 2.67], ["S", -2.68, 0.0, 2.69], ["S", 2.69, 0.0, -2.68], ["S", -2.68, -2.7, -0.01], ["S", -0.01, -2.7, -2.67], ["S", 0.02, -2.69, 2.68], ["S", 2.68, -2.7, 0.02]]}}}, "notes": {"on all the methods": ["Charges from +4 to −2 were calculated, in a supercell of 54 atoms whose images lie 11.4 Å apart. There, at one mean-value k-point, away from Γ, VASP relaxed 91 defect structures with PBEsol, and then, with r²SCAN, the best at each charge that the defect held. A relaxation stops, often at its first step in the second functional, once it is predicted to gain under 4 meV more in the first or 8 meV in the second (16 after its first step), and that gain is counted. One that runs out of steps may have up to 50 meV left. The size correction (after Kumagai and Oba) uses a static permittivity of 8.5. Of the structures in PBEsol, 56 began from random distortions, at charges of +4, +3, +2, 0, −1 and −2, and 35 of these came to no usable end. Where PBEsol left other forms near the best there, the lowest few were relaxed in r²SCAN too. Last, six in PBEsol began from the best structure of a nearby charge. That stage found no clearly lower state that is counted.", "No charge more positive than +4 was calculated, though it may reach one, so a level may be missing, and the formation energy too high.", "At a charge of +3 it has moved so far that it is really an interstitial beside a vacancy.", "Only the nearest neighbours are listed, so longer bonds may be left out.", "Every value leaves out spin–orbit coupling, which in r²SCAN narrows the host's gap by 0.02 eV (1%).", "The host was relaxed with its symmetry kept. On a coarser k-mesh that both codes took, VASP's gap with the supercell's PAW files differs from our DFT code's in HSE06 by −0.023 eV (−0.7%), and in DD-RSH-CAM by −0.018 eV (−0.4%).", "DD-RSH-CAM's share of exact exchange comes from the electronic permittivity in r²SCAN, and wasn't made self-consistent. Fitted to the screening in the random-phase approximation on r²SCAN's bands, its inverse range is 1.30 Å⁻¹.", "The search can still miss a lower structure. In 91 settled defects of a random sample, twelve further random starting structures at each charge that they held lowered the least energy at some Fermi level by over 0.1 eV in 11, in r²SCAN's first supercell. The median of those falls was 0.4 eV (17% of the gap), and the largest 1.9 eV. Counting unstable charges too, 27 of 424 states fell by over 0.1 eV. This record's values include no such further random structures.", "To scale any error here, 0.1 eV is 3% of this crystal's gap in HSE06. The tests and other runs of ours that the methods' notes cite mostly used earlier builds of the programs."], "on r²SCAN": ["Aligned by the mean electrostatic potential, HSE06's valence-band top lies 0.45 eV below r²SCAN's, and its conduction-band bottom 0.21 eV above r²SCAN's, whose gap is 2.71 eV with the supercell's settings. Unless it is said below, a deep level stays put while those edges move, so its depth changes by that edge's shift.", "With r²SCAN, VASP also relaxed the states that are stable or nearly so in a larger supercell, of 128 atoms whose images lie 15.2 Å apart, and corrected them likewise. That changed their energies by −0.13 eV at +4, −0.08 eV at +3, −0.03 eV at +2, +0.05 eV at 0, +0.05 eV at −1, +0.07 eV at −1 with the hole trapped and +0.01 eV at −2. The results include those changes, while the structures and the relaxation that follows a capture are the first cell's. Any other charge takes the change of the nearest one that was repeated without a trapped carrier. Counting from the valence-band top, the first cell alone gave (+3/+2) at 0.28 eV; (+2/0) unsettled at 0.42 eV; (0/−1) at 1.04 eV; (−1/−2) at 2.05 eV.", "The level (+1/0) isn't given: a further electron may well be held like the one before it, but this method can't show how deeply. Whatever that state's energy, the charges +2 and 0 cross 0.46 eV above the valence-band top and 2.91 eV below the conduction-band bottom. The charge of 0 may not be stable at all, since the state at a charge of +1 may lie lower.", "At a charge of −2, it has 4 Zn at 1.94 Å, where S had 4 Zn at 2.33 Å. At a charge of −1, with one unpaired electron and 46% of the atoms' spin on one C, it has 4 Zn at 1.97 to 2.04 Å, where S had 4 Zn at 2.33 Å. At a charge of 0, with two unpaired electrons and 49% of the atoms' spin on one C, it has 4 Zn at 2.03 to 2.18 Å, where S had 4 Zn at 2.33 Å. At a charge of +2, with two unpaired electrons and 57% of the atoms' spin on one C, it has 1 S at 1.72 Å and 2 Zn at 2.11 Å, where S had 4 Zn at 2.33 Å (of which 2 Zn are now 2.64 to 3.83 Å away), and lies 1.1 Å off the site, and one S atom has moved 1.1 Å towards the defect's site. At a charge of +3, with one unpaired electron and 74% of the atoms' spin on one C, it has 2 S at 1.78 Å and 1 Zn at 1.94 Å, where S had 4 Zn at 2.33 Å (of which 3 Zn are now 3.24 to 5.03 Å away), and lies 2.3 Å off the site, and one S atom has moved 1.0 Å towards the defect's site.", "At a charge of −2 the defect can capture a hole from the valence-band top, which frees 2.01 eV. The atoms then move, by 2.6 amu^½ Å in mass-weighted distance, and give 0.41 eV to phonons, so the emission peaks at 1.60 eV. Of that relaxation, 0.13 eV is the correction for the cell's size, mostly for the ions' polarisation beyond it. The motion and its forces are only those within the cell. By the forces that set off that motion, the phonons' mean energy is 34 meV, and so the Huang–Rhys factor is 12. That makes the band 0.28 eV wide at half its height in the cold, and 0.37 eV at 300 K. The two states' parabolas cross 1.6 eV up, which is the classical barrier to capture without light. Any error in HSE06's gap passes into these energies. Stiff modes rule the phonons' mean energy, so the Huang–Rhys factor is a lower bound. In our tests of an earlier version of this method in GaN, emission peaks were 0.15 to 0.9 eV too low, or 4 to 26% of its gap.", "That near the valence-band top, and at so high a charge, (+4/+3) may not lie in the gap at all, given the error of the correction for the cell's size.", "These further numbers aren't settled. A state at a charge of +1 isn't counted, since some of the charge is in a band. If it is counted, then by r²SCAN's own states, at +4, +3, +2, +1, 0, −1 and −2, the metastable (+2/+1) lies 1.04 eV above the valence-band top. A carrier in a wide orbital is counted from its band edge there, and moves with it from r²SCAN to HSE06. The energy of so spread a hole depends on the cell. At its one k-point, the perfect crystal's highest filled level lies 0.08 eV below the valence-band top.", "There is only a bound on the energy at a charge of +1, so the levels on either side aren't settled.", "These numbers aren't settled, and are only for information. The charges that came out stable are +4, +3, +2, 0, −1 and −2. With the Fermi level at the valence-band top, the formation energy came out at 6.71 eV or less at a charge of +1. A bound isn't a run's energy, but that of the next charge with a weakly bound carrier added. Counted from the valence-band top, the runs put the level (+2/0) at 0.47 eV.", "The size correction reaches 2.6 eV in the first supercell, so the energy at a charge of +4 is less sure. The level (+4/+3) lies inside r²SCAN's own valence band, and would leave the gap if it moved with that edge to HSE06's. The level (+3/+2) lies inside r²SCAN's own valence band, and would leave the gap if it moved with that edge to HSE06's. Its structure at a charge of +4 isn't described here, and may differ by bonds that are broken or made. HSE06 often makes so wide a gap too narrow, by a few tenths of an eV or, in the widest, by over 2 eV, so levels may lie further from one edge or both than is given, and one just inside the true gap may be missed. The edges' error also passes into the formation energies of charged states, and of those with a shallow or localised carrier.", "The chemical potentials rest on energies at 0 K in r²SCAN, by our DFT code, of the elements, the host and any competing phases, each relaxed within its symmetry and searched for lower magnetic states in small cells. Those phases were picked from lists of known and predicted crystals by earlier calculations and learned potentials' estimates, so one may have been missed. Unmeasured cells that seem to be only the host with a little of the guest weren't counted."], "on HSE06": ["Our DFT code then relaxed the perfect cell and eight of the defect's structures in HSE06, on the same lattice. The perfect cell's atoms hardly moved. The valence-band top is the perfect cell's highest level, moved by HSE06's step from its k-point to the true top, and the gap of 3.4 eV is HSE06's by our DFT code.", "At each structure's end our DFT code searched for a lower electronic state, with the net spin free. The atoms were held in that search, so it can miss a state that is lower only once they have moved. For the states that count it found none more than 0.03 eV lower.", "With r²SCAN, VASP also relaxed the states that are stable or nearly so in a larger supercell, of 128 atoms whose images lie 15.2 Å apart, and corrected them likewise. That changed their energies by −0.13 eV at +4, −0.08 eV at +3, −0.03 eV at +2, +0.05 eV at 0, +0.05 eV at −1 and +0.01 eV at −2. HSE06 wasn't run in that cell, and its energies at those charges are given the same changes. Any other charge takes the change of the nearest one that was repeated without a trapped carrier. Where its own hole is spread and not trapped, that state takes the change of the one without it.", "As the Fermi level rises through the gap, the defect's charge seems to go from +4 to +3, then +2, then 0, then −1, then −2. (+4/+3) lies 0.08 eV above the valence-band top and 3.30 eV below the conduction-band bottom. (+3/+2) lies 0.46 eV above the valence-band top and 2.92 eV below the conduction-band bottom. (+2/0) isn't settled: at a charge of +1, a further electron may well be held like the one before it, but this method can't show by how much. Whatever that state's energy, the charges +2 and 0 cross 0.57 eV above the valence-band top and 2.81 eV below the conduction-band bottom. The charge of 0 may not be stable at all, since the state at a charge of +1 may lie lower. (0/−1) lies 1.03 eV above the valence-band top and 2.35 eV below the conduction-band bottom. (−1/−2) lies 1.95 eV above the valence-band top and 1.43 eV below the conduction-band bottom.", "Counting from the valence-band top, the study from r²SCAN's energies, in the same gap, has (+4/+3) at 0.05 eV; (+3/+2) at 0.32 eV; (+2/0) unsettled at 0.46 eV; (0/−1) at 1.04 eV; (−1/−2) at 2.01 eV.", "At a charge of −2, it has 4 Zn at 1.94 Å, where S had 4 Zn at 2.33 Å. At a charge of −1, with one unpaired electron and 50% of the atoms' spin on one C, it has 4 Zn at 1.98 to 2.05 Å, where S had 4 Zn at 2.33 Å. At a charge of 0, with two unpaired electrons and 53% of the atoms' spin on one C, it has 4 Zn at 2.04 to 2.23 Å, where S had 4 Zn at 2.33 Å. At a charge of +2, with two unpaired electrons and 49% of the atoms' spin on one C, it has 1 S at 1.72 Å and 2 Zn at 2.13 Å, where S had 4 Zn at 2.33 Å (of which 2 Zn are now 2.64 to 3.82 Å away), and lies 1.1 Å off the site, and one S atom has moved 1.1 Å towards the defect's site. At a charge of +3, with one unpaired electron and 56% of the atoms' spin on one C, it has 2 S at 1.77 Å and 1 Zn at 1.94 Å, where S had 4 Zn at 2.33 Å (of which 3 Zn are now 3.25 to 5.03 Å away), and lies 2.3 Å off the site, and one S atom has moved 1.0 Å towards the defect's site.", "The defect's own relaxation in HSE06 gained 0.01 eV at +4, 0.01 eV at +3, 0.02 eV at +2, 0.03 eV at 0, 0.01 eV at −1 and 0.00 eV at −2.", "At a charge of −2 the defect can capture a hole from the valence-band top, which frees 1.95 eV. The atoms then move, by 2.7 amu^½ Å in mass-weighted distance, and give 0.48 eV to phonons, so the emission peaks at 1.47 eV. Of that relaxation, 0.13 eV is the correction for the cell's size, mostly for the ions' polarisation beyond it. The motion and its forces are only those within the cell. By the forces that set off that motion, the phonons' mean energy is 36 meV, and so the Huang–Rhys factor is 13. That makes the band 0.31 eV wide at half its height in the cold, and 0.40 eV at 300 K. The two states' parabolas cross 1.1 eV up, which is the classical barrier to capture without light. Any error in HSE06's gap passes into these energies. Stiff modes rule the phonons' mean energy, so the Huang–Rhys factor is a lower bound. This hybrid's light, as it's calculated here, wasn't checked against measurement.", "That near the valence-band top, and at so high a charge, (+4/+3) may not lie in the gap at all, given the error of the correction for the cell's size.", "HSE06 often makes so wide a gap too narrow, by a few tenths of an eV or, in the widest, by over 2 eV, so levels may lie further from one edge or both than is given, and one just inside the true gap may be missed.", "The search can miss holes that are trapped on separate anions, and the hybrid was given a further start for them only where its notes say so, on one choice of atoms. So a state with several holes may lie lower than any here, by some tenths of an eV or more, which would move or add levels on the valence band's side."], "on DD-RSH-CAM": ["Our DFT code then relaxed the perfect cell and eight of the defect's structures in DD-RSH-CAM, on the same lattice. The perfect cell's atoms hardly moved. The valence-band top is the perfect cell's highest level, moved by DD-RSH-CAM's step from its k-point to the true top, and the gap of 4.1 eV is DD-RSH-CAM's by our DFT code. DD-RSH-CAM's share of exact exchange falls from 100% at short range to 18% at long range, which is the inverse of the crystal's electronic permittivity, and is half way between at 0.4 Å.", "At each structure's end our DFT code searched for a lower electronic state, with the net spin free. The atoms were held in that search, so it can miss a state that is lower only once they have moved. For the states that count it found none more than 0.03 eV lower.", "With r²SCAN, VASP also relaxed the states that are stable or nearly so in a larger supercell, of 128 atoms whose images lie 15.2 Å apart, and corrected them likewise. That changed their energies by −0.13 eV at +4, −0.08 eV at +3, −0.03 eV at +2, +0.05 eV at 0, +0.05 eV at −1 and +0.01 eV at −2. DD-RSH-CAM wasn't run in that cell, and its energies at those charges are given the same changes. Any other charge takes the change of the nearest one that was repeated without a trapped carrier. Where its own hole is spread and not trapped, that state takes the change of the one without it.", "As the Fermi level rises through the gap, the defect's charge seems to go from +4 to +3, then +2, then 0, then −1, then −2. (+4/+3) lies 0.36 eV above the valence-band top and 3.74 eV below the conduction-band bottom. (+3/+2) lies 0.72 eV above the valence-band top and 3.37 eV below the conduction-band bottom. (+2/0) isn't settled: at a charge of +1, a further electron may well be held like the one before it, but this method can't show by how much. Whatever that state's energy, the charges +2 and 0 cross 0.96 eV above the valence-band top and 3.13 eV below the conduction-band bottom. The charge of 0 may not be stable at all, since the state at a charge of +1 may lie lower. (0/−1) lies 1.58 eV above the valence-band top and 2.51 eV below the conduction-band bottom. (−1/−2) lies 2.54 eV above the valence-band top and 1.56 eV below the conduction-band bottom.", "Counting from the valence-band top, the study from r²SCAN's energies, in HSE06's gap of 3.4 eV, has (+4/+3) at 0.05 eV; (+3/+2) at 0.32 eV; (+2/0) unsettled at 0.46 eV; (0/−1) at 1.04 eV; (−1/−2) at 2.01 eV. That puts (+4/+3) 3.33 eV, (+3/+2) 3.05 eV, (0/−1) 2.33 eV and (−1/−2) 1.37 eV below HSE06's conduction-band bottom.", "At a charge of −2, it has 4 Zn at 1.94 Å, where S had 4 Zn at 2.33 Å. At a charge of −1, with one unpaired electron and 55% of the atoms' spin on one C, it has 4 Zn at 2.00 to 2.07 Å, where S had 4 Zn at 2.33 Å. At a charge of 0, with two unpaired electrons and 58% of the atoms' spin on one C, it has 4 Zn at 2.06 to 2.25 Å, where S had 4 Zn at 2.33 Å. At a charge of +2, with two unpaired electrons and 52% of the atoms' spin on one C, it has 1 S at 1.71 Å and 2 Zn at 2.17 Å, where S had 4 Zn at 2.33 Å (of which 2 Zn are now 2.61 to 3.76 Å away), and lies 1.1 Å off the site, and one S atom has moved 1.1 Å towards the defect's site. At a charge of +3, with one unpaired electron and 58% of the atoms' spin on one C, it has 2 S at 1.77 Å and 1 Zn at 1.95 Å, where S had 4 Zn at 2.33 Å (of which 3 Zn are now 3.23 to 5.00 Å away), and lies 2.3 Å off the site, and one S atom has moved 1.0 Å towards the defect's site.", "The defect's own relaxation in DD-RSH-CAM gained 0.04 eV at +4, 0.03 eV at +3, 0.05 eV at +2, 0.05 eV at 0, 0.03 eV at −1 and 0.00 eV at −2.", "At a charge of 0 the defect can capture an electron from the conduction-band bottom, which frees 2.51 eV. The atoms then move, by 3.0 amu^½ Å in mass-weighted distance, and give 0.68 eV to phonons, so the emission peaks at 1.84 eV. Of that relaxation, 0.13 eV is the correction for the cell's size, mostly for the ions' polarisation beyond it. The motion and its forces are only those within the cell. By the forces that set off that motion, the phonons' mean energy is 26 meV, and so the Huang–Rhys factor is 26. That makes the band 0.31 eV wide at half its height in the cold, and 0.46 eV at 300 K. The two states' parabolas cross 1.2 eV up, which is the classical barrier to capture without light. Any error in DD-RSH-CAM's gap passes into these energies. The two charges' structures weren't found in matching places and orientations, and copies that are alike in the crystal can differ in energy in this supercell at its one k-point. So the final state was relaxed again from its copy nearest the initial structure, and ended 0.07 eV higher. The forces lead towards that copy, so the relaxation and distance above are to it. Stiff modes rule the phonons' mean energy, so the Huang–Rhys factor is a lower bound. This hybrid's light, as it's calculated here, wasn't checked against measurement.", "The search can miss holes that are trapped on separate anions, and the hybrid was given a further start for them only where its notes say so, on one choice of atoms. So a state with several holes may lie lower than any here, by some tenths of an eV or more, which would move or add levels on the valence band's side."]}, "run_times": ["HSE06 single point, with a search for lower states, in our DFT code, 2 runs (54 atoms): 272 to 410 s each on 8 vCPUs (AMD EPYC, Intel Xeon).", "HSE06 relaxation, with a search for lower states, in our DFT code, 10 runs (54 atoms): 98 to 904 s each on 8 vCPUs (AMD EPYC, Intel Xeon).", "HSE06 band edges of the host in our DFT code (2 atoms): 11 s on 16 vCPUs (Intel Xeon).", "DD-RSH-CAM single point, with a search for lower states, in our DFT code, 2 runs (54 atoms): 340 to 776 s each on 8 vCPUs (AMD EPYC, Intel Xeon).", "DD-RSH-CAM relaxation, with a search for lower states, in our DFT code, 10 runs (54 atoms): 149 to 1,538 s each on 8 vCPUs (AMD EPYC, Intel Xeon).", "DD-RSH-CAM band edges of the host in our DFT code (2 atoms): 15 s on 16 vCPUs (Intel Xeon).", "HSE06 single point of a reference in our DFT code, 2 runs (4 to 32 atoms): 16 to 67 s each on 8 vCPUs (AMD EPYC).", "r²SCAN single point, with a search for lower states, in our DFT code, 7 runs (54 atoms): 29 to 65 s each on 8 vCPUs (AMD EPYC).", "r²SCAN single point of a reference in our DFT code, 2 runs (4 to 32 atoms): 4 to 6 s each on 8 vCPUs (AMD EPYC).", "G₀W₀ of the host in our DFT code (2 atoms): 15 s on 16 vCPUs (Intel Xeon).", "G₀W₀ of a doped supercell in our DFT code, 2 runs (54 atoms): 165 to 369 s each on 16 vCPUs (Intel Xeon)."]}